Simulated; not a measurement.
{"formula": "SrZn(SeO4)2", "space_group": "R-3", "property": "electronic permittivity and Born charges", "method": {"name": "HSE06 perturbation theory, with the ions held, on the structure from r²SCAN", "program": "dft", "known_error": "In our tests of HSE06 on 19 crystals without moments, the electronic permittivity was typically 2% from the measured one, and at worst 35% too low."}, "notes": ["The indices and the reflectance, at normal incidence, hold well below the gap and above the vibrations, and the polarisability is by Clausius and Mossotti's relation. A single permittivity is a mean over directions, and the single index and the reflectance follow from the mean electronic permittivity. The principal indices are listed lowest first, and the birefringence is their spread.", "Tensors have x along a and y in the plane of a and b, and a Born tensor is that of the atom at its site's listed position, with a row for each direction of the field. An element's sites are numbered in the structure's order.", "The structure's stability wasn't tested in HSE06.", "The remaining notes are on the crystal's structure and ground state.", "The gap in r²SCAN is typically 20 to 30% too narrow, by our tests."], "values": {"electronic_permittivity": 3.05, "refractive_index": 1.75, "principal_refractive_indices": [1.718, 1.762, 1.762], "birefringence": 0.044, "reflectance_below_the_gap": 0.074, "electronic_polarisability_Å3_per_formula_unit": 14.9, "electronic_permittivity_tensor": [[3.1, 0, 0], [0, 3.1, 0], [0, 0, 2.95]], "born_charges_e": [{"site": "Sr", "mean": 2.57, "tensor": [[2.65, 0.09, 0], [-0.09, 2.65, 0], [0, 0, 2.41]]}, {"site": "Zn", "mean": 2.65, "tensor": [[2.64, -0.52, 0], [0.52, 2.64, 0], [0, 0, 2.69]]}, {"site": "Se", "mean": 3.38, "tensor": [[3.43, 0.28, 0], [-0.28, 3.43, 0], [0, 0, 3.29]]}, {"site": "O1", "mean": -1.43, "tensor": [[-1.26, -0.03, 0], [0.03, -1.26, 0], [0, 0, -1.78]]}, {"site": "O2", "mean": -1.52, "tensor": [[-1.29, 0.21, 0.05], [0.23, -1.92, 0.43], [0.02, 0.44, -1.35]]}]}, "structure": {"cell": {"a": 4.951, "c": 21.732}, "sites": [["Sr", "3a", 0, 0, 0], ["Zn", "3b", 0, 0, 0.5], ["Se", "6c", 0, 0, 0.2451], ["O", "6c", 0, 0, 0.321], ["O", "18f", 0.0002, 0.3202, 0.2242]], "relaxed_in": "r²SCAN", "starting_structure": "a calculated one from the Alexandria database"}, "ground_state": {"method": "r²SCAN", "program": "dft", "energy_above_hull_meV_per_atom": 51, "magnetic_order": "none"}, "run_times": {"this_property": ["HSE06 single point (12 atoms, 25 k-points): 7 s on 16 vCPUs (Intel Xeon).", "HSE06 DFPT permittivity and Born charges with their ground state (12 atoms, 25 k-points, further k-points of its own for the field's response): 55 s on 16 vCPUs (Intel Xeon).", "Together these used 17 vCPU-minutes."]}}